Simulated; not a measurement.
{"formula": "La2CuZrO6", "space_group": "P2_1/m", "property": "magnetic ground state among collinear orders", "method": {"name": "r²SCAN", "program": "dft", "known_error": "On insulators without a U in our tests, it told rightly whether a magnet has a net moment or is an antiferromagnet in 124 of 135, missed measured ordered moments by 0.4 μB on average, and gave an order to 9 of 22 that really have none. Its competing phases and elements may have used any of our builds. Put on one zero, their energies agreed within 0.13 meV per atom in nine of ten, but about one magnetic run in fifty ended in another state."}, "notes": ["The moments are spins alone, and a site's is that within a sphere whose radius is about 0.4 of its atom's shortest bond.", "A label such as Cu1 counts that element's sites, in the structure's order."], "caution": "Some of these results are doubtful; see the notes after them.", "values": {"magnetic_order": "antiferromagnetic", "kind_of_order_is_decided_in_this_method": true, "net_moment_μB_per_formula_unit": 0.0, "site_moments_μB": {"Cu1": [0.53, -0.53], "Cu2": [0.53, -0.53]}, "list_of_orders": [{"order": "the ground state's order (spins opposed in all of the Cu1–Cu2 pairs at 3.92 Å, all of the Cu1–Cu1 pairs at 3.92 Å, all of the Cu2–Cu2 pairs at 3.92 Å and none of the Cu1–Cu1 pairs at 8.64 Å)", "energy_meV_per_magnetic_atom": -101}, {"order": "spins opposed in half of the Cu1–Cu2 pairs at 3.92 Å, none of the Cu1–Cu1 pairs at 3.92 Å, all of the Cu2–Cu2 pairs at 3.92 Å and none of the Cu1–Cu1 pairs at 8.64 Å", "energy_meV_per_magnetic_atom": -43}, {"order": "spins opposed in half of the Cu1–Cu2 pairs at 3.92 Å, all of the Cu1–Cu1 pairs at 3.92 Å, none of the Cu2–Cu2 pairs at 3.92 Å and none of the Cu1–Cu1 pairs at 8.64 Å", "energy_meV_per_magnetic_atom": -39}, {"order": "parallel spins", "energy_meV_per_magnetic_atom": 0}]}, "structure": {"cell": {"a": 7.83, "b": 7.839, "c": 8.657, "beta": 91.8}, "sites": [["La", "2e", 0.207, 0.25, 0.2391], ["La", "2e", 0.2285, 0.25, 0.8051], ["La", "2e", 0.7176, 0.25, 0.2276], ["La", "2e", 0.7149, 0.25, 0.7917], ["Cu", "2a", 0, 0, 0], ["Cu", "2b", 0.5, 0, 0], ["Zr", "2c", 0, 0, 0.5], ["Zr", "2d", 0.5, 0, 0.5], ["O", "2e", 0.0834, 0.25, 0.5393], ["O", "2e", 0.4709, 0.25, 0.4123], ["O", "2e", 0.5266, 0.25, 0.0123], ["O", "2e", 0.9696, 0.25, 0.9683], ["O", "4f", 0.0533, 0.5566, 0.7309], ["O", "4f", 0.2484, 0.5529, 0.4273], ["O", "4f", 0.2506, 0.0312, 0.042], ["O", "4f", 0.4378, 0.0545, 0.7265]], "relaxed_in": "r²SCAN", "starting_structure": "a calculated one from the Materials Project"}, "ground_state": {"method": "r²SCAN", "program": "dft", "energy_above_hull_meV_per_atom": 29}, "notes_on_the_results": {"notes": ["By their coarse meshes of k-points, the list's energies can be several meV off.", "Spins are opposed in all of the Cu1–Cu2 pairs at 3.91 Å and in all of the Cu1–Cu1 pairs at 3.92 Å. The spins form alternating (110) layers, 2.8 Å apart. The pairs that O bridges at over 140° are Cu–O–Cu at 3.92 Å (155 to 167°), all opposed.", "This is the lowest state found from 18 collinear starts. The list's distances and energies, per Cu, are from rougher runs with fewer k-points, on the structure relaxed from parallel spins. With the two compared states relaxed and with the full k-points, this state lies 106 meV per Cu below parallel spins. The list leaves out further states, from −33 up. In the list, the state at 0 is a metal.", "Without a U, the gap in r²SCAN of a compound with moments on an open d shell can be several times too narrow."]}}